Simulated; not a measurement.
{"formula": "InV3O9", "space_group": "C2/c", "property": "electronic permittivity and Born charges", "method": {"name": "HSE06 perturbation theory, with the ions held, on the structure from r²SCAN", "program": "dft", "known_error": "In our tests of HSE06 on 19 crystals without moments, the electronic permittivity was typically 2% from the measured one, and at worst 35% too low."}, "notes": ["The indices and the reflectance, at normal incidence, hold well below the gap and above the vibrations, and the polarisability is by Clausius and Mossotti's relation. A single permittivity is a mean over directions, and the single index and the reflectance follow from the mean electronic permittivity. The principal indices are listed lowest first, and the birefringence is their spread.", "Tensors have x along a and y in the plane of a and b, and a Born tensor is that of the atom at its site's listed position, with a row for each direction of the field. An element's sites are numbered in the structure's order.", "The structure's stability wasn't tested in HSE06.", "The remaining notes are on the crystal's structure and ground state.", "In our tests on thirteen oxides of pentavalent V, the gap in r²SCAN was from 13% narrower than the measured one to 30% wider, and more often wider."], "values": {"electronic_permittivity": 3.35, "refractive_index": 1.83, "principal_refractive_indices": [1.813, 1.829, 1.847], "birefringence": 0.034, "reflectance_below_the_gap": 0.086, "electronic_polarisability_Å3_per_formula_unit": 22.8, "electronic_permittivity_tensor": [[3.32, 0, -0.03], [0, 3.41, 0], [-0.03, 0, 3.31]], "born_charges_e": [{"site": "In", "mean": 4.66, "tensor": [[4.73, 0.4, -1.0], [-0.77, 4.69, -0.16], [1.15, 0.49, 4.55]]}, {"site": "V1", "mean": 4.64, "tensor": [[4.82, 0, 0.31], [0, 5.19, 0], [-0.6, 0, 3.92]]}, {"site": "V2", "mean": 4.57, "tensor": [[4.34, -0.87, 0.22], [0.4, 4.61, 0.33], [-0.45, 0.66, 4.78]]}, {"site": "O1", "mean": -2.42, "tensor": [[-0.97, -0.51, -1.22], [-0.83, -1.68, -2.2], [-1.58, -2.06, -4.6]]}, {"site": "O2", "mean": -2.34, "tensor": [[-2.67, 2.5, 0.63], [2.35, -3.59, -0.66], [0.97, -1.11, -0.77]]}, {"site": "O3", "mean": -1.95, "tensor": [[-1.51, 0.74, -0.83], [0.97, -2.08, 1.68], [-0.89, 1.24, -2.24]]}, {"site": "O4", "mean": -1.86, "tensor": [[-0.83, 0.01, 0.23], [0.34, -2.03, -1.4], [0.33, -1.6, -2.74]]}, {"site": "O5", "mean": -1.87, "tensor": [[-3.61, -0.58, 0.7], [-0.66, -1.01, 0.12], [0.55, 0.02, -0.97]]}]}, "structure": {"cell": {"a": 14.443, "b": 7.193, "c": 10.341, "beta": 125.92}, "sites": [["In", "4c", 0.25, 0.25, 0], ["V", "4e", 0, 0.4651, 0.25], ["V", "8f", 0.1159, 0.1016, 0.1773], ["O", "4a", 0, 0, 0], ["O", "8f", 0.0692, 0.3217, 0.193], ["O", "8f", 0.0967, 0.4039, 0.9025], ["O", "8f", 0.1534, 0.0296, 0.8324], ["O", "8f", 0.2252, 0.1266, 0.1666]], "relaxed_in": "r²SCAN", "starting_structure": "a calculated one from the Alexandria database"}, "ground_state": {"method": "r²SCAN", "program": "dft", "energy_above_hull_meV_per_atom": 0, "magnetic_order": "none"}, "run_times": {"this_property": ["HSE06 single point (26 atoms, 8 k-points): 27 s on 16 vCPUs (AMD EPYC).", "HSE06 DFPT permittivity and Born charges with their ground state (26 atoms, 8 k-points): 10 min on 16 vCPUs (AMD EPYC).", "Together these used 2.8 vCPU-hours."]}}